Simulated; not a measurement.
{"formula": "C6H12Cl2MnN4O2", "space_group": "P2_1/c", "property": "electric field gradients and quadrupole couplings", "method": {"name": "r²SCAN+rVV10", "program": "dft", "known_error": "In our tests on 74 crystals, none a known magnet or with a U, 83 quadrupole couplings lay typically 10% from the measured ones, but small ones can be far off, and in four salts with nearly degenerate d orbitals Fe's Mössbauer splittings were mostly 1.6 to 3 times too large."}, "notes": ["The gradients are for atoms at rest. Vzz is the tensor's principal value of largest size. A coupling is the size of eQVzz/h, for the isotope's tabulated quadrupole moment Q (Stone, IAEA, INDC(NDS)-0833, 2021). A site's number counts its element's sites in the structure's order.", "The gradients are those of the magnetic state, whose order, uneven filling of the orbitals or slight distortion can give a site a gradient or an asymmetry that the structure's symmetry forbids. Where it makes a site's atoms differ, the largest is given. An NQR line leaves out the hyperfine field of that order, which would split it.", "Our tests had no ²H, and no ¹⁴N in a molecule. Where water or a CH₃, NH₃ or NH₄ group turns, a measured coupling is an average, and can be far smaller.", "The remaining notes are on the crystal's structure and ground state.", "Without a U, the gap in r²SCAN+rVV10 of a compound with moments on an open d shell can be several times too narrow.", "r²SCAN+rVV10 can choose the wrong magnetic order, or give one to a crystal that really has none."], "values": {"sites": {"Mn": {"Vzz_1e21_V_per_m2": -5.77, "asymmetry": 0.73, "isotope": "55Mn", "quadrupole_coupling_size_MHz": 46.0, "highest_NQR_line_MHz": 12.7}, "C1": {"Vzz_1e21_V_per_m2": -2.05, "asymmetry": 0.06}, "C2": {"Vzz_1e21_V_per_m2": -2.07, "asymmetry": 0.06}, "C3": {"Vzz_1e21_V_per_m2": -2.44, "asymmetry": 0.49}, "O": {"Vzz_1e21_V_per_m2": -13.8, "asymmetry": 0.75, "isotope": "17O", "quadrupole_coupling_size_MHz": 8.56, "highest_NQR_line_MHz": 2.36}, "N1": {"Vzz_1e21_V_per_m2": -5.88, "asymmetry": 0.34, "isotope": "14N", "quadrupole_coupling_size_MHz": 2.91, "highest_NQR_line_MHz": 2.43}, "N2": {"Vzz_1e21_V_per_m2": -4.07, "asymmetry": 0.35, "isotope": "14N", "quadrupole_coupling_size_MHz": 2.01, "highest_NQR_line_MHz": 1.68}, "H1": {"Vzz_1e21_V_per_m2": 3.58, "asymmetry": 0.12, "isotope": "2H", "quadrupole_coupling_size_MHz": 0.247, "highest_NQR_line_MHz": 0.193}, "H2": {"Vzz_1e21_V_per_m2": 3.61, "asymmetry": 0.12, "isotope": "2H", "quadrupole_coupling_size_MHz": 0.25, "highest_NQR_line_MHz": 0.195}, "H3": {"Vzz_1e21_V_per_m2": 2.89, "asymmetry": 0.1, "isotope": "2H", "quadrupole_coupling_size_MHz": 0.2, "highest_NQR_line_MHz": 0.155}, "H4": {"Vzz_1e21_V_per_m2": 2.91, "asymmetry": 0.1, "isotope": "2H", "quadrupole_coupling_size_MHz": 0.201, "highest_NQR_line_MHz": 0.156}, "H5": {"Vzz_1e21_V_per_m2": 3.15, "asymmetry": 0.14, "isotope": "2H", "quadrupole_coupling_size_MHz": 0.218, "highest_NQR_line_MHz": 0.171}, "H6": {"Vzz_1e21_V_per_m2": 2.99, "asymmetry": 0.1, "isotope": "2H", "quadrupole_coupling_size_MHz": 0.206, "highest_NQR_line_MHz": 0.16}, "Cl": {"Vzz_1e21_V_per_m2": 3.7, "asymmetry": 0.35, "Vzz_axis": "at 34° to the line to its nearest atom, an H", "isotope": "35Cl", "quadrupole_coupling_size_MHz": 7.31, "highest_NQR_line_MHz": 3.72}}}, "structure": {"cell": {"a": 7.851, "b": 9.125, "c": 7.985, "beta": 95.56}, "sites": [["Mn", "2a", 0, 0, 0], ["C", "4e", 0.3393, 0.0195, 0.2531], ["C", "4e", 0.3634, 0.1531, 0.0334], ["C", "4e", 0.4944, 0.5651, 0.2375], ["O", "4e", 0.085, 0.0319, 0.7485], ["N", "4e", 0.2514, 0.075, 0.1093], ["N", "4e", 0.4819, 0.6502, 0.3776], ["H", "4e", 0.0287, 0.1076, 0.6759], ["H", "4e", 0.0843, 0.5564, 0.179], ["H", "4e", 0.2772, 0.5501, 0.8378], ["H", "4e", 0.3376, 0.2102, 0.9155], ["H", "4e", 0.372, 0.6949, 0.4137], ["H", "4e", 0.3855, 0.5441, 0.1482], ["Cl", "4e", 0.1173, 0.7383, 0.0129]], "relaxed_in": "r²SCAN+rVV10", "starting_structure": "a measured one from the Crystallography Open Database"}, "ground_state": {"method": "r²SCAN+rVV10", "program": "dft", "energy_above_hull_meV_per_atom": 153, "magnetic_order": "antiferromagnetic"}, "notes_on_the_results": {"notes": ["By Löwdin's projections, Cl's p orbital along the axis of Vzz holds 1.85 electrons, and the two across it 1.90 each on average. These counts move charge from anions to cations, so they compare only between sites with like neighbours, and to about 0.03 electron. In our tests an imbalance of under 0.2 electron followed the gradient poorly."]}, "run_times": {"this_property": ["r²SCAN+rVV10 single point with electric field gradients (54 atoms, 72 k-points, spin-polarised): 2.7 min on 16 vCPUs (Intel Xeon).", "r²SCAN+rVV10 single point (54 atoms, 72 k-points, spin-polarised): 2.5 min on 16 vCPUs (Intel Xeon).", "Together these used 83 vCPU-minutes."]}}